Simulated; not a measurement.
{"material": "MgS₀.₈₇₅Te₀.₁₂₅/Ge on GaAs(110)", "family": "junctions between semiconductors of different families", "design": {"substrate": "GaAs", "face": "110", "first": "MgS0.875Te0.125", "second": "Ge"}, "junction": "MgS₀.₈₇₅Te₀.₁₂₅/Ge on GaAs(110)", "substrate": "GaAs", "face": "110", "method": "VASP. Each layer is strained to the substrate's lattice and relaxed in r²SCAN+rVV10. Its band edges are HSE06's, plus the shift that spin–orbit coupling gives the valence edge in r²SCAN. A superlattice of the two, relaxed in r²SCAN, lines them up. An alloy's conduction edge is the centre of its lowest unfolded valley. Its valence edge comes from the centre of its cell's three top levels, split again by the standard three-band formula, with its parents' calculated splitting under this strain and the cell's own strength of spin–orbit coupling.", "check_against_measurements": {"summary": "Against 14 measured junctions between families, the barrier for holes missed by 0.38 eV on average and by up to 0.75. Ten have germanium or its tin alloy as one side, six of them from one laboratory, and all ten steps came out too large in size. Only two join a III–V to a II–VI, and both came out about 0.2 eV too small. The other two, with silicon and copper chloride, came out 0.6 eV too small, and silicon-rich layers were left out of these rules after that was seen. Ten were measured on (001), where the offset depends on the interface's make-up, and all were calculated on (110). Barriers for electrons missed by 0.34 on average, their changes were no better than predicting none, and the gaps weren't scored.", "properties": {"barrier for holes": {"bar": "missed, with values 0.38 eV off on average against a bar of 0.34, though its error in a change is 0.17 where predicting no change has 0.49", "least_change_taken_as_resolved": "0.65 eV"}}, "failed": {"barrier for electrons": "an error in a change of 0.34 eV, against a bar of 0.17 and 0.33 for predicting no change"}}, "limits": "The atoms are at rest and the interfaces abrupt. Each layer is taken as coherent and uniform, whether or not it could be grown so. This method's gaps are mostly too small, by up to about 0.3 eV in cubic III–V compounds, 0.5 in cubic II–VI ones and 0.9 in ZnO, so it can close a narrow gap that is really open. Real interfaces between families mix and dope each other, which is left out. Against the centre of the top levels in cells of 256 atoms, in r²SCAN without spin–orbit coupling, an alloy's valence edge was mostly within 0.04 eV, but up to 0.12 too low in alloys of very unlike anions, whose highest, partly localised level lay up to 0.18 above it. The small cell also mixes the valleys, so the conduction edge can lie 0.3 eV above the cell's lowest level, and is then uncertain by about 0.1.", "definition": "A barrier is the step in energy that a carrier meets in passing from the first layer into the second, as the mean of the superlattice's two interfaces. For electrons it is the second layer's conduction edge less the first's, and for holes the first layer's valence edge less the second's.", "barriers_eV": {"HSE06": {"electrons": -0.453, "holes": -2.306}, "HSE06 with spin–orbit coupling": {"electrons": -0.453, "holes": -2.276}}, "alignment_as_calculated": "of type I, with both carriers in the second layer, though its smaller barrier is near enough to zero for the method's error to change the type", "first_layer": {"material": "MgS0.875Te0.125", "cell": "one special quasirandom structure of 32 atoms", "unstrained_a_by_Vegards_law_A": 5.748, "mean_strain_in_plane_percent": -1.69, "strain_along_growth_axis_percent": 1.57, "mean_tensile_stress_in_plane_GPa": -1.4, "mean_bond_lengths_A": {"Mg–S": 2.448, "Mg–Te": 2.691}, "band_gap_eV": {"HSE06": 3.565, "HSE06 with spin–orbit coupling": 3.44}, "HSE06_valleys_above_conduction_edge_eV": {"Γ": [0.0], "X": [0.3, 0.3, 0.23], "Δ": [0.49, 0.5, 0.44], "L": [1.71, 1.69, 1.54, 1.52]}, "splitting_of_top_two_valence_bands_from_its_parents_under_this_strain_eV": 0.119, "small_cells_own_highest_level_above_the_valence_edge_eV": 0.092, "structure_before_relaxing": {"cell_A": [[7.992, 0.0, 0.0], [0.0, 11.302, 0.0], [0.0, 0.0, 8.212]], "symbols": ["Mg", "S", "Mg", "S", "Mg", "S", "Mg", "S", "Mg", "S", "Mg", "S", "Mg", "S", "Mg", "S", "Mg", "S", "Mg", "S", "Mg", "Te", "Mg", "S", "Mg", "S", "Mg", "S", "Mg", "S", "Mg", "Te"], "positions_A": [[0.0, 0.0, 1.027], [0.0, 1.413, 3.08], [1.998, 2.826, 3.08], [1.998, 4.238, 1.027], [0.0, 0.0, 5.133], [0.0, 1.413, 7.186], [1.998, 2.826, 7.186], [1.998, 4.238, 5.133], [0.0, 5.651, 1.027], [0.0, 7.064, 3.08], [1.998, 8.476, 3.08], [1.998, 9.889, 1.027], [0.0, 5.651, 5.133], [0.0, 7.064, 7.186], [1.998, 8.476, 7.186], [1.998, 9.889, 5.133], [3.996, 0.0, 1.027], [3.996, 1.413, 3.08], [5.994, 2.826, 3.08], [5.994, 4.238, 1.027], [3.996, 0.0, 5.133], [3.996, 1.413, 7.186], [5.994, 2.826, 7.186], [5.994, 4.238, 5.133], [3.996, 5.651, 1.027], [3.996, 7.064, 3.08], [5.994, 8.476, 3.08], [5.994, 9.889, 1.027], [3.996, 5.651, 5.133], [3.996, 7.064, 7.186], [5.994, 8.476, 7.186], [5.994, 9.889, 5.133]]}, "structure_after_relaxing": {"cell_A": [[7.992, 0.0, 0.0], [0.0, 11.302, 0.0], [0.0, 0.0, 8.256]], "symbols": ["Mg", "S", "Mg", "S", "Mg", "S", "Mg", "S", "Mg", "S", "Mg", "S", "Mg", "S", "Mg", "S", "Mg", "S", "Mg", "S", "Mg", "Te", "Mg", "S", "Mg", "S", "Mg", "S", "Mg", "S", "Mg", "Te"], "positions_A": [[0.002, 0.026, 1.034], [0.025, 1.451, 3.064], [1.993, 2.904, 3.091], [1.987, 4.255, 1.063], [0.16, 0.172, 5.157], [0.017, 1.445, 7.253], [1.837, 3.037, 7.228], [1.97, 4.287, 5.131], [0.04, 5.662, 1.048], [0.035, 6.983, 3.069], [1.973, 8.442, 3.088], [1.956, 9.821, 1.06], [-0.002, 5.728, 5.154], [0.041, 6.998, 7.259], [1.998, 8.499, 7.227], [1.95, 9.809, 5.129], [3.993, -0.142, 1.205], [3.969, 1.464, 3.053], [5.997, 2.854, 3.097], [6.032, 4.273, 1.069], [3.824, 0.021, 4.985], [3.985, 1.434, 7.263], [6.161, 3.021, 7.222], [6.019, 4.285, 5.123], [3.99, 5.62, 1.03], [3.947, 6.978, 3.065], [5.996, 8.277, 2.925], [6.031, 9.823, 1.059], [3.996, 5.677, 5.161], [3.954, 6.991, 7.254], [5.991, 8.33, 7.395], [6.03, 9.803, 5.136]]}}, "second_layer": {"material": "Ge", "cell": "four atoms", "unstrained_a_by_Vegards_law_A": 5.65, "mean_strain_in_plane_percent": 0.02, "strain_along_growth_axis_percent": 0.04, "mean_tensile_stress_in_plane_GPa": -0.0, "mean_bond_lengths_A": {"Ge–Ge": 2.447}, "band_gap_eV": {"HSE06": 0.806, "HSE06 with spin–orbit coupling": 0.711}, "HSE06_valleys_above_conduction_edge_eV": {"L": [0.0, 0.0, -0.0, -0.0], "Γ": [0.08], "Δ": [0.24, 0.24, 0.24], "X": [0.44, 0.44, 0.44]}, "r2SCAN_splitting_of_top_two_valence_bands_eV": 0.002, "structure_before_relaxing": {"cell_A": [[3.996, 0.0, 0.0], [0.0, 5.651, 0.0], [0.0, 0.0, 3.995]], "symbols": ["Ge", "Ge", "Ge", "Ge"], "positions_A": [[0.0, 0.0, 0.999], [0.0, 1.413, 2.996], [1.998, 2.826, 2.996], [1.998, 4.238, 0.999]]}, "structure_after_relaxing": {"cell_A": [[3.996, 0.0, 0.0], [0.0, 5.651, 0.0], [0.0, 0.0, 3.997]], "symbols": ["Ge", "Ge", "Ge", "Ge"], "positions_A": [[0.0, 0.0, 0.999], [-0.0, 1.413, 2.998], [1.998, 2.826, 2.998], [1.998, 4.238, 0.999]]}}, "superlattice_before_relaxing": {"cell_A": [[7.992, 0.0, 0.0], [0.0, 11.302, 0.0], [0.0, 0.0, 32.5]], "symbols": ["Mg", "S", "Mg", "S", "Mg", "S", "Mg", "S", "Mg", "S", "Mg", "S", "Mg", "S", "Mg", "S", "Mg", "S", "Mg", "S", "Mg", "Te", "Mg", "S", "Mg", "S", "Mg", "S", "Mg", "S", "Mg", "Te", "Mg", "S", "Mg", "S", "Mg", "S", "Mg", "S", "Mg", "S", "Mg", "S", "Mg", "S", "Mg", "S", "Mg", "S", "Mg", "S", "Mg", "Te", "Mg", "S", "Mg", "S", "Mg", "S", "Mg", "S", "Mg", "Te", "Ge", "Ge", "Ge", "Ge", "Ge", "Ge", "Ge", "Ge", "Ge", "Ge", "Ge", "Ge", "Ge", "Ge", "Ge", "Ge", "Ge", "Ge", "Ge", "Ge", "Ge", "Ge", "Ge", "Ge", "Ge", "Ge", "Ge", "Ge", "Ge", "Ge", "Ge", "Ge", "Ge", "Ge", "Ge", "Ge", "Ge", "Ge", "Ge", "Ge", "Ge", "Ge", "Ge", "Ge", "Ge", "Ge", "Ge", "Ge", "Ge", "Ge", "Ge", "Ge", "Ge", "Ge", "Ge", "Ge", "Ge", "Ge", "Ge", "Ge", "Ge", "Ge", "Ge", "Ge"], "positions_A": [[0.002, 0.026, 1.034], [0.025, 1.451, 3.064], [1.993, 2.904, 3.091], [1.987, 4.255, 1.063], [0.16, 0.172, 5.157], [0.017, 1.445, 7.253], [1.837, 3.037, 7.228], [1.97, 4.287, 5.131], [0.04, 5.662, 1.048], [0.035, 6.983, 3.069], [1.973, 8.442, 3.088], [1.956, 9.821, 1.06], [7.99, 5.728, 5.154], [0.041, 6.998, 7.259], [1.998, 8.499, 7.227], [1.95, 9.809, 5.129], [3.993, 11.16, 1.205], [3.969, 1.464, 3.053], [5.997, 2.854, 3.097], [6.032, 4.273, 1.069], [3.824, 0.021, 4.985], [3.985, 1.434, 7.263], [6.161, 3.021, 7.222], [6.019, 4.285, 5.123], [3.99, 5.62, 1.03], [3.947, 6.978, 3.065], [5.996, 8.277, 2.925], [6.031, 9.823, 1.059], [3.996, 5.677, 5.161], [3.954, 6.991, 7.254], [5.991, 8.33, 7.395], [6.03, 9.803, 5.136], [0.002, 0.026, 9.29], [0.025, 1.451, 11.32], [1.993, 2.904, 11.347], [1.987, 4.255, 9.319], [0.16, 0.172, 13.413], [0.017, 1.445, 15.509], [1.837, 3.037, 15.484], [1.97, 4.287, 13.387], [0.04, 5.662, 9.304], [0.035, 6.983, 11.325], [1.973, 8.442, 11.344], [1.956, 9.821, 9.316], [7.99, 5.728, 13.411], [0.041, 6.998, 15.515], [1.998, 8.499, 15.483], [1.95, 9.809, 13.386], [3.993, 11.16, 9.461], [3.969, 1.464, 11.309], [5.997, 2.854, 11.353], [6.032, 4.273, 9.325], [3.824, 0.021, 13.241], [3.985, 1.434, 15.52], [6.161, 3.021, 15.478], [6.019, 4.285, 13.38], [3.99, 5.62, 9.286], [3.947, 6.978, 11.321], [5.996, 8.277, 11.182], [6.031, 9.823, 9.315], [3.996, 5.677, 13.418], [3.954, 6.991, 15.511], [5.991, 8.33, 15.651], [6.03, 9.803, 13.392], [0.0, 0.0, 17.512], [0.0, 1.413, 19.51], [1.998, 2.826, 19.51], [1.998, 4.238, 17.512], [0.0, 0.0, 21.508], [0.0, 1.413, 23.507], [1.998, 2.826, 23.507], [1.998, 4.238, 21.508], [0.0, 0.0, 25.505], [0.0, 1.413, 27.504], [1.998, 2.826, 27.504], [1.998, 4.238, 25.505], [0.0, 0.0, 29.502], [0.0, 1.413, 31.5], [1.998, 2.826, 31.5], [1.998, 4.238, 29.502], [0.0, 5.651, 17.512], [0.0, 7.064, 19.51], [1.998, 8.477, 19.51], [1.998, 9.889, 17.512], [0.0, 5.651, 21.508], [0.0, 7.064, 23.507], [1.998, 8.477, 23.507], [1.998, 9.889, 21.508], [0.0, 5.651, 25.505], [0.0, 7.064, 27.504], [1.998, 8.477, 27.504], [1.998, 9.889, 25.505], [0.0, 5.651, 29.502], [0.0, 7.064, 31.5], [1.998, 8.477, 31.5], [1.998, 9.889, 29.502], [3.996, 0.0, 17.512], [3.996, 1.413, 19.51], [5.994, 2.826, 19.51], [5.994, 4.238, 17.512], [3.996, 0.0, 21.508], [3.996, 1.413, 23.507], [5.994, 2.826, 23.507], [5.994, 4.238, 21.508], [3.996, 0.0, 25.505], [3.996, 1.413, 27.504], [5.994, 2.826, 27.504], [5.994, 4.238, 25.505], [3.996, 0.0, 29.502], [3.996, 1.413, 31.5], [5.994, 2.826, 31.5], [5.994, 4.238, 29.502], [3.996, 5.651, 17.512], [3.996, 7.064, 19.51], [5.994, 8.477, 19.51], [5.994, 9.889, 17.512], [3.996, 5.651, 21.508], [3.996, 7.064, 23.507], [5.994, 8.477, 23.507], [5.994, 9.889, 21.508], [3.996, 5.651, 25.505], [3.996, 7.064, 27.504], [5.994, 8.477, 27.504], [5.994, 9.889, 25.505], [3.996, 5.651, 29.502], [3.996, 7.064, 31.5], [5.994, 8.477, 31.5], [5.994, 9.889, 29.502]]}, "superlattice_after_relaxing": {"cell_A": [[7.992, 0.0, 0.0], [0.0, 11.302, 0.0], [0.0, 0.0, 32.5]], "symbols": ["Mg", "S", "Mg", "S", "Mg", "S", "Mg", "S", "Mg", "S", "Mg", "S", "Mg", "S", "Mg", "S", "Mg", "S", "Mg", "S", "Mg", "Te", "Mg", "S", "Mg", "S", "Mg", "S", "Mg", "S", "Mg", "Te", "Mg", "S", "Mg", "S", "Mg", "S", "Mg", "S", "Mg", "S", "Mg", "S", "Mg", "S", "Mg", "S", "Mg", "S", "Mg", "S", "Mg", "Te", "Mg", "S", "Mg", "S", "Mg", "S", "Mg", "S", "Mg", "Te", "Ge", "Ge", "Ge", "Ge", "Ge", "Ge", "Ge", "Ge", "Ge", "Ge", "Ge", "Ge", "Ge", "Ge", "Ge", "Ge", "Ge", "Ge", "Ge", "Ge", "Ge", "Ge", "Ge", "Ge", "Ge", "Ge", "Ge", "Ge", "Ge", "Ge", "Ge", "Ge", "Ge", "Ge", "Ge", "Ge", "Ge", "Ge", "Ge", "Ge", "Ge", "Ge", "Ge", "Ge", "Ge", "Ge", "Ge", "Ge", "Ge", "Ge", "Ge", "Ge", "Ge", "Ge", "Ge", "Ge", "Ge", "Ge", "Ge", "Ge", "Ge", "Ge", "Ge", "Ge"], "positions_A": [[0.013, -0.148, 1.171], [0.038, 1.25, 3.19], [1.997, 2.674, 3.086], [2.004, 4.034, 1.023], [0.163, -0.083, 5.222], [0.019, 1.215, 7.278], [1.853, 2.789, 7.187], [1.973, 4.067, 5.113], [0.01, 5.434, 1.044], [0.04, 6.742, 3.079], [1.987, 8.189, 3.068], [2.002, 9.7, 1.099], [7.99, 5.495, 5.153], [0.04, 6.773, 7.243], [2.006, 8.247, 7.195], [1.95, 9.561, 5.106], [3.993, 11.15, 1.091], [3.973, 1.264, 3.079], [6.007, 2.61, 3.132], [5.993, 4.027, 1.078], [3.834, -0.254, 4.945], [3.986, 1.171, 7.222], [6.147, 2.766, 7.187], [6.023, 4.062, 5.12], [3.989, 5.452, 1.079], [3.956, 6.745, 3.136], [5.996, 8.017, 2.801], [6.0, 9.712, 1.016], [4.0, 5.434, 5.197], [3.962, 6.766, 7.255], [5.993, 8.105, 7.325], [6.046, 9.545, 5.033], [0.009, -0.225, 9.284], [0.018, 1.203, 11.298], [1.981, 2.642, 11.254], [1.974, 4.023, 9.261], [0.146, -0.094, 13.378], [0.018, 1.254, 15.451], [1.8, 2.91, 15.375], [1.96, 4.072, 13.248], [0.022, 5.423, 9.274], [0.032, 6.76, 11.281], [1.977, 8.196, 11.251], [1.965, 9.592, 9.256], [7.984, 5.498, 13.36], [0.043, 6.826, 15.491], [1.999, 8.34, 15.383], [1.948, 9.582, 13.257], [3.997, 10.922, 9.436], [3.975, 1.229, 11.281], [6.007, 2.614, 11.264], [6.017, 4.041, 9.264], [3.831, -0.24, 13.196], [3.976, 1.314, 15.431], [6.186, 2.868, 15.339], [6.018, 4.077, 13.236], [3.973, 5.38, 9.263], [3.951, 6.75, 11.283], [5.996, 8.046, 11.106], [6.033, 9.592, 9.248], [3.989, 5.428, 13.367], [3.943, 6.809, 15.455], [5.981, 8.14, 15.646], [6.023, 9.546, 13.326], [0.002, 0.092, 17.605], [-0.007, 1.678, 19.494], [1.996, 3.081, 19.541], [1.966, 4.376, 17.477], [-0.003, 0.252, 21.508], [0.001, 1.67, 23.514], [1.999, 3.084, 23.556], [2.002, 4.478, 21.546], [0.001, 0.256, 25.521], [0.004, 1.665, 27.525], [2.001, 3.081, 27.558], [1.998, 4.496, 25.555], [0.004, 0.275, 29.535], [0.001, 1.499, 31.647], [1.999, 2.892, 31.419], [2.0, 4.509, 29.561], [0.005, 5.79, 17.681], [-0.007, 7.361, 19.558], [1.986, 8.755, 19.546], [1.986, 9.967, 17.427], [-0.002, 5.883, 21.518], [0.0, 7.312, 23.516], [1.997, 8.732, 23.549], [2.002, 10.149, 21.552], [0.002, 5.909, 25.522], [0.004, 7.313, 27.522], [2.0, 8.726, 27.567], [1.998, 10.14, 25.558], [0.006, 5.929, 29.531], [-0.007, 7.182, 31.626], [2.002, 8.57, 31.456], [2.002, 10.161, 29.569], [3.988, 0.019, 17.735], [3.996, 1.67, 19.541], [5.989, 3.096, 19.512], [6.019, 4.385, 17.43], [3.995, 0.267, 21.549], [3.994, 1.672, 23.544], [5.992, 3.083, 23.551], [5.986, 4.478, 21.535], [3.998, 0.252, 25.531], [3.997, 1.666, 27.521], [5.997, 3.08, 27.565], [5.997, 4.495, 25.555], [3.999, 0.275, 29.519], [4.002, 1.51, 31.615], [6.0, 2.906, 31.445], [6.0, 4.512, 29.572], [3.983, 5.737, 17.617], [3.996, 7.349, 19.495], [5.998, 8.768, 19.587], [6.001, 9.972, 17.475], [3.994, 5.903, 21.494], [3.995, 7.315, 23.509], [5.995, 8.728, 23.563], [5.986, 10.151, 21.583], [3.996, 5.907, 25.518], [3.998, 7.311, 27.523], [5.997, 8.724, 27.558], [5.996, 10.14, 25.56], [3.998, 5.926, 29.538], [4.012, 7.181, 31.635], [5.999, 8.587, 31.408], [5.997, 10.17, 29.538]]}, "run_times": ["r²SCAN+rVV10 relaxation of a strained layer in VASP, 2 runs (4 to 32 atoms): 121 to 3,894 s each on 16 vCPUs (AMD EPYC).", "r²SCAN and HSE06 levels of a strained layer in VASP, 2 runs (4 to 32 atoms): 413 to 1,007 s each on 16 vCPUs (AMD EPYC).", "r²SCAN levels of a strained layer, without and with spin–orbit coupling, in VASP, 2 runs (4 to 32 atoms): 45 to 539 s each on 16 vCPUs (AMD EPYC).", "r²SCAN relaxation of the superlattice in VASP (128 atoms): 3,453 s on 60 vCPUs (Intel Xeon)."]}